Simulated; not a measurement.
{"formula": "LaFe6Sn6", "space_group": "P6/mmm", "property": "relaxed structure and formation energy", "method": {"name": "r²SCAN", "program": "dft", "known_error": "On magnetic metals in our tests, it missed measured formation enthalpies by 0.08 eV per atom and volumes by 2% on average. Its competing phases and elements may have used any of our builds. Put on one zero, their energies agreed within 0.13 meV per atom in nine of ten, but about one magnetic run in fifty ended in another state."}, "notes": ["A learned potential took the relaxation's first steps, and DFT finished it. No distortion of lower symmetry was looked for, except any that an order of spins or orbitals brings, so the crystal may be unstable against one.", "The values with spin–orbit coupling rest on a further run, with no atom moved and the spins started along c. All the others leave it out.", "The hull is built from a list of measured and predicted phases of these elements, in the same method. Most of those were relaxed by a learned potential and then loosely by DFT, which in a few left the potential's cell as it was.", "In our tests the cohesive energies of 22 transition metals missed by 0.4 eV per atom on average, and a compound carries its elements' errors in proportion.", "The states at the Fermi level are averaged over about 0.1 eV.", "A label such as Sn1 counts that element's sites, in the structure's order.", "The formation energy is relative to double hcp La, ferromagnetic bcc Fe and grey Sn.", "Our list of phases has no other structure of this formula, so none was compared.", "r²SCAN puts the magnetic metals Cr, Fe and Co too low in energy beside many of their compounds, so one that has been made can seem unstable, most of all where that element is among its competing phases. In our tests, the formation energies of CoSb, Co₂P, Zr₂Co, HfCo₂, FeGe, FeSi and Cr₃Si lay about 0.1 to 0.2 eV per atom above measured ones, but those of Pt's alloys with Cr or Fe (CrPt₃, FePt, FePt₃ and Fe₃Pt) lay about as far below. r²SCAN puts grey tin, the reference for Sn, about 0.1 eV per atom too far below white tin, the metal (against the real difference in Mehl et al., arXiv:2010.07168). So a metal's formation energy can be about 0.1 eV too high for each Sn atom, as our fit to measured intermetallics also finds, with a wide scatter. That changes its energy above the hull only where elemental Sn is a competing phase.", "r²SCAN can give a metal moments that are too large, or that the real one lacks, and can choose the wrong order."], "values": {"formation_energy_eV_per_atom": -0.047, "energy_above_hull_meV_per_atom": 125, "cohesive_energy_eV_per_atom": 4.01, "band_gap_eV": 0.0, "states_at_fermi_level_per_eV_per_atom": 0.51, "unenhanced_sommerfeld_coefficient_mJ_per_K2_per_mol_of_atoms": 1.2, "density_g_per_cm3": 8.29, "volume_Å3_per_atom": 18.28, "magnetic_order": "antiferromagnetic", "kind_of_order_is_decided_in_this_method": true, "net_moment_μB_per_formula_unit": 0.0, "formation_energy_with_spin_orbit_eV_per_atom": -0.046, "band_gap_with_spin_orbit_eV": 0.0, "states_at_fermi_level_with_spin_orbit_per_eV_per_atom": 0.51, "dimensions_of_bonding": 3, "is_polar": false, "nearest_neighbours_Å": {"Fe–Fe": 2.75, "Fe–Sn": 2.75, "Sn–Sn": 2.88, "La–Sn": 3.1}, "neighbours": {"La": "8 Sn (2 at 3.10 and 6 at 3.17 Å) and 12 Fe at 3.55 Å", "Fe": "4 Fe at 2.75 Å, 6 Sn (2 at 2.75, 2 at 2.79 and 2 at 2.88 Å) and 2 La at 3.55 Å [distorted icosahedron]", "Sn1": "6 Fe at 2.75 Å, 3 Sn at 3.17 Å and 3 La at 3.17 Å", "Sn2": "6 Fe at 2.79 Å and 9 Sn (3 at 3.17 and 6 at 3.48 Å)", "Sn3": "7 Sn (1 at 2.88 and 6 at 3.48 Å), 6 Fe at 2.88 Å and 1 La at 3.10 Å"}, "lowest_mixture_of_other_formulas": [{"formula": "Fe", "share_of_atoms": 0.462}, {"formula": "La2Sn5", "space_group": "Cmmm", "share_of_atoms": 0.269, "formation_energy_eV_per_atom": -0.641, "structure_is_from": "the Materials Project"}, {"formula": "Sn", "share_of_atoms": 0.269}], "energy_above_that_mixture_meV_per_atom": 125}, "structure": {"cell": {"a": 5.497, "c": 9.079}, "sites": [["La", "1a", 0, 0, 0], ["Fe", "6i", 0.5, 0, 0.2472], ["Sn", "2c", "1/3", "2/3", 0], ["Sn", "2d", "1/3", "2/3", 0.5], ["Sn", "2e", 0, 0, 0.3416]], "relaxed_in": "r²SCAN", "before_relaxation": {"source": "a guess, made by putting other elements into a known structure and scaling its cell", "space_group": "P6/mmm", "cell": {"a": 5.535, "c": 9.142}, "sites": [["La", "1a", 0, 0, 0], ["Fe", "6i", 0.5, 0, 0.2447], ["Sn", "2c", "1/3", "2/3", 0], ["Sn", "2d", "1/3", "2/3", 0.5], ["Sn", "2e", 0, 0, 0.3364]]}}, "run_times": {"relaxation_and_ground_state": ["The learned potential PET-OMat, first guess at the structure, which DFT may not use (13 atoms): 7 s on 4 vCPUs (Intel Xeon).", "r²SCAN single point, 5 runs (13 atoms): from 11 s (196 k-points, light settings) to 30 s (196 k-points, spin-polarised, light settings) on 4 vCPUs (Intel Xeon), summing to 1.7 min.", "r²SCAN single point, 14 runs (spin-polarised): from 8 s (26 atoms, 98 k-points, light settings) to 47 s (13 atoms, 196 k-points, light settings) on 16 vCPUs, summing to 4.8 min.", "r²SCAN relaxation, 5 runs (spin-polarised): from 11 s (13 atoms, 245 k-points, 5 steps) to 39 s (26 atoms, 243 k-points, 5 steps) on 16 vCPUs, summing to 2.1 min.", "r²SCAN single point with band energies (26 atoms, 243 k-points, bands at 57 k-points, spin-polarised): 46 s on 16 vCPUs (AMD EPYC).", "r²SCAN single point with density of states (26 atoms, 54 k-points, 432-point k-mesh for the density of states, spin-polarised): 19 s on 16 vCPUs (AMD EPYC).", "r²SCAN+SOC single point with density of states (26 atoms, 54 k-points, 432-point k-mesh for the density of states): 74 s on 16 vCPUs (AMD EPYC).", "Together these used 2.6 vCPU-hours."]}}